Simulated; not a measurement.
{"reaction": "Co(CO)2(NO)(N2) → Co(CO)(NO)(N2) + CO", "what": "Loss of CO from dicarbonyl(dinitrogen)(nitrosyl)cobalt as a neutral molecule, in the gas", "ligands": {"CO": "carbonyl", "NO": "nitrosyl", "N2": "dinitrogen"}, "about": "Each species is calculated as one uncharged molecule in vacuum, in its lowest form found, whatever its form in a real solid, liquid or vapour. Molecules are chosen to fill series, and some have never been made.", "series": ["Loss of CO from Co(CO)2(NO)Z (Z neutral) as a neutral molecule, in the gas"], "method": {"program": "The DFT code, in Gaussian basis sets, with all electrons and scalar relativity (X2C).", "structures": "Shapes, conformers and spins were searched with the learned potential OrbMol-v2. The lowest few of each spin were then relaxed in PBE0-D3(BJ), which also gave the harmonic vibrations. That used x2c-TZVPPall on C and H, and the energies' basis on other atoms.", "energies": "Single points on those structures, each with a search for lower electronic states, in x2c-TZVPPall (quadruple zeta from K on) with added diffuse functions, and with no counterpoise correction. Open shells are unrestricted, and so is a singlet where that lowers it. Each species has the spin that is lowest in ωB97M-V, which is the main method. ωB97M(2) is a double hybrid. Its second-order term can fail badly for a partly filled d shell, above all in the first row.", "thermal_terms": "An ideal gas at 1 bar, of rigid rotors with PBE0-D3(BJ)'s unscaled harmonic vibrations. The entropy of modes under about 100 cm⁻¹ is damped by Grimme's formula. Only one conformer counts, so entropies and free energies of floppy molecules are rough. All the methods share these terms, and the spin–orbit shift.", "charges_and_bond_orders": "Intrinsic charges and spin populations come from the DFT code's own form of intrinsic atomic orbitals, and bond orders are Wiberg–Mayer indices in similar orbitals.", "spin_orbit_coupling": "Only degenerate radicals' first-order lowering is counted, from their PBE0 orbitals, or for a free atom from the DFT code's built-in PBE atom."}, "check_against_measurements": "On 25 measured binding enthalpies of neutral ligands (mostly CO on transition metals, and amines and ethers on group 13), ωB97M-V is off by a mean of 13 kJ/mol (12%), and misses the marks that were set beforehand. Its changes between like molecules are 52% off, and 23 of the 27 clear ones have the right sign. The other methods' mean errors are PBE0-D3(BJ) 14% (a miss), r²SCAN-D4 17% (a miss), ωB97M(2) 27% (a miss), CCSD(T) 9.9% on 18. CCSD(T)'s leaves out 2 cases with a free Cu atom or opposed spins, withheld by a rule made after this check showed that such values can be far off.", "check_of_the_search": "Of 139 random reactions that were searched again, with 2.5 times the effort and other random starts, 0 of 263 species and 2 of 32 saddles came out over 4 kJ/mol lower. The largest fall in a barrier was 41 kJ/mol (13%). The reaction enthalpies moved by a mean of 0.1 kJ/mol (0.04%). That leaves out 1 whose repeat hadn't ended.", "doubts": ["Some of these results are doubtful; see the notes after them."], "products_less_reactants": {"enthalpy_at_298_K_kJ_per_mol": {"ωB97M-V": 112.8, "PBE0-D3(BJ)": 134.6, "r²SCAN-D4": 174.7, "ωB97M(2)": 211.5}, "agreement": "The 4 values agree on its sign. They span 99 kJ/mol, or 88% of ωB97M-V's.", "no_value": {"CCSD(T)": "A species has opposed spins, which this run wasn't set up to hold."}, "its_parts_kJ_per_mol": {"ωB97M-V electronic energy": 119.7, "spin–orbit shift": 0.0, "PBE0-D3(BJ) zero-point energy": -9.8, "heating to 298 K": 2.8}, "PBE0-D3(BJ)_entropy_at_298_K_J_per_mol_K": 161, "ωB97M-V_Gibbs_energy_at_1_bar_kJ_per_mol": {"298 K": 65, "500 K": 31, "700 K": -2}, "D3(BJ)_dispersion's_part_of_PBE0's_value_kJ_per_mol": 7.1}, "the_broken_bond_in_PBE0-D3(BJ)": {"ligand": "CO", "distances_Å": {"Co–C": 1.812}, "bond_order": 0.69, "relaxed_force_constant_N_per_m": 220, "ligand's_intrinsic_charge_e": -0.17, "ligand's_Bader_charge_e": -0.15, "electronic_energy_to_part_the_unrelaxed_fragments_kJ_per_mol": 165, "their_relaxation_afterwards_kJ_per_mol": {"the rest": -23, "the ligand": -1}}, "ceilings_on_the_rate": {"method": "A rough ceiling, as no path was searched: the equilibrium constant, times the rate at which the two products would rejoin if every collision of hard spheres 5 Å across did so, and at most kT/h. A barrier to rejoining, a change of spin or the need to line up makes the real rate lower, perhaps by powers of ten. It's the forward rate alone, in the high-pressure limit, so a small molecule at a reactor's pressure can be far slower, and a surface far faster. The rates aren't checked against measurements, and an error of 10 kJ/mol changes one 8-fold at 300 °C. The methods share their entropies, whose error can be tenfold too, and isn't in the spread.", "200 °C": {"log10_of_the_rate_per_s": {"ωB97M-V": 5.9, "PBE0-D3(BJ)": 3.5, "r²SCAN-D4": -0.9, "ωB97M(2)": -4.9}, "spread_across_methods_in_powers_of_ten": 10.9, "in_ωB97M-V": {"set_by": "the products' parting", "ΔH_kJ_per_mol": 112, "log10_of_the_prefactor_of_exp(−ΔH/RT)_per_s": 18.3}}, "300 °C": {"log10_of_the_rate_per_s": {"ωB97M-V": 8.1, "PBE0-D3(BJ)": 6.1, "r²SCAN-D4": 2.5, "ωB97M(2)": -0.9}, "spread_across_methods_in_powers_of_ten": 9.0, "in_ωB97M-V": {"set_by": "the products' parting", "ΔH_kJ_per_mol": 111, "log10_of_the_prefactor_of_exp(−ΔH/RT)_per_s": 18.2}}, "400 °C": {"log10_of_the_rate_per_s": {"ωB97M-V": 9.6, "PBE0-D3(BJ)": 7.9, "r²SCAN-D4": 4.8, "ωB97M(2)": 2.0}, "spread_across_methods_in_powers_of_ten": 7.7, "in_ωB97M-V": {"set_by": "the products' parting", "ΔH_kJ_per_mol": 110, "log10_of_the_prefactor_of_exp(−ΔH/RT)_per_s": 18.1}}}, "species": [{"species": "Co(CO)2(NO)(N2)", "name": "dicarbonyl(dinitrogen)(nitrosyl)cobalt", "formula": "C2CoN3O3", "spin": "singlet", "⟨S²⟩_in_ωB97M-V": 0.829, "starts_relaxed": {"by the learned potential": 16, "by DFT, until clearly higher": 1}, "in_PBE0-D3(BJ)": {"bonds_to_the_centre": [{"ligand": "CO", "count": 2, "distances_Å": {"Co–C": 1.811}, "bond_order": 0.69, "relaxed_force_constant_N_per_m": 220, "ligand's_intrinsic_charge_e": -0.17}, {"ligand": "NO", "count": 1, "distances_Å": {"Co–N": 1.673}, "bond_order": 0.95, "relaxed_force_constant_N_per_m": 316, "ligand's_intrinsic_charge_e": -0.32}, {"ligand": "N2", "count": 1, "distances_Å": {"Co–N": 1.913}, "bond_order": 0.34, "relaxed_force_constant_N_per_m": 117, "ligand's_intrinsic_charge_e": -0.05}], "angles_degrees": {"C–Co–C": [102], "C–Co–N": [102, 116], "N–Co–N": [115]}, "centre's_charge_e": {"intrinsic": 0.71, "Bader": 0.78}, "centre's_intrinsic_spin_population": 1.16, "dipole_moment_D": 1.28, "highest_filled_level_eV": -6.69, "orbital_gap_eV": 4.86, "zero_point_energy_kJ_per_mol": 83.5, "entropy_at_298_K_J_per_mol_K": 418, "strongest_harmonic_infrared_bands_[cm⁻¹,km/mol]": [[400, 42], [1900, 1147], [2128, 1042], [2169, 567], [2398, 212]], "atoms_Å": "Co 0.000 0.000 0.000; C 1.703 0.006 -0.618; O 2.766 0.098 -1.003; C -0.957 0.256 -1.517; O -1.541 0.500 -2.459; N -0.332 1.033 1.274; O -0.540 1.808 2.108; N -0.293 -1.857 0.354; N -0.484 -2.902 0.622"}}, {"species": "Co(CO)(NO)(N2)", "name": "carbonyl(dinitrogen)(nitrosyl)cobalt", "formula": "CCoN3O2", "spin": "singlet", "⟨S²⟩_in_ωB97M-V": 1.131, "starts_relaxed": {"by the learned potential": 16, "by DFT, until clearly higher": 5}, "in_PBE0-D3(BJ)": {"bonds_to_the_centre": [{"ligand": "CO", "count": 1, "distances_Å": {"Co–C": 1.793}, "bond_order": 0.81, "relaxed_force_constant_N_per_m": 241, "ligand's_intrinsic_charge_e": -0.19}, {"ligand": "NO", "count": 1, "distances_Å": {"Co–N": 1.683}, "bond_order": 0.96, "relaxed_force_constant_N_per_m": 296, "ligand's_intrinsic_charge_e": -0.39}, {"ligand": "N2", "count": 1, "distances_Å": {"Co–N": 1.878}, "bond_order": 0.4, "relaxed_force_constant_N_per_m": 138, "ligand's_intrinsic_charge_e": -0.07}], "angles_degrees": {"C–Co–N": [110, 121], "N–Co–N": [123]}, "centre's_charge_e": {"intrinsic": 0.64, "Bader": 0.78}, "centre's_intrinsic_spin_population": -1.42, "dipole_moment_D": 2.29, "highest_filled_level_eV": -6.3, "orbital_gap_eV": 3.67, "zero_point_energy_kJ_per_mol": 60.3, "entropy_at_298_K_J_per_mol_K": 381, "strongest_harmonic_infrared_bands_[cm⁻¹,km/mol]": [[336, 47], [457, 41], [1867, 902], [2130, 1072], [2370, 343]], "atoms_Å": "Co 0.000 0.000 0.000; C 1.013 -1.112 -0.977; O 1.740 -1.722 -1.604; N 0.259 1.663 -0.049; O 0.550 2.791 -0.116; N -0.610 -0.891 1.537; N -0.952 -1.359 2.469"}}, {"species": "CO", "name": "carbon monoxide", "formula": "CO", "smiles": "[C-]#[O+]", "spin": "singlet"}], "notes_on_the_results": {"doubts": ["Without the double hybrid the functionals' values of the reaction energy still span 62 kJ/mol, and no CCSD(T) decides between them.", "The reaction energy by ωB97M(2) lies 37 kJ/mol outside the range of ωB97M-V, PBE0-D3(BJ) and r²SCAN-D4. Either side may be wrong, as where one determinant describes a species badly.", "In ωB97M-V, Co(CO)2(NO)(N2) is a mixture of spins (⟨S²⟩ is 0.83, against 0.00 for a pure singlet), and its energy isn't corrected for that.", "The DFT code warned of Co(CO)2(NO)(N2) in r²SCAN-D4 (changed spin), so that method's value is less sure.", "In ωB97M-V, Co(CO)(NO)(N2) is a mixture of spins (⟨S²⟩ is 1.13, against 0.00 for a pure singlet), and its energy isn't corrected for that."]}, "run_times": ["search over shapes, conformers and spins, with the learned potential OrbMol-v2, 3 runs (2 to 9 atoms): 11 to 32 s each on 4 vCPUs (AMD EPYC, Intel Xeon).", "PBE0-D3(BJ) relaxations and vibrations, in the DFT code, 3 runs (2 to 9 atoms): 6 to 1,759 s each on 4 vCPUs (AMD EPYC).", "single points in four functionals, with PBE0's charges and bond orders, in the DFT code, 3 runs (2 to 9 atoms): 9 to 311 s each on 4 vCPUs (AMD EPYC).", "CCSD(T) in a triple-zeta basis, and MP2 in a quadruple-zeta one, in the DFT code, 2 runs (9 atoms): 614 to 838 s each on 16 vCPUs (AMD EPYC, Intel Xeon).", "CCSD(T) in a triple-zeta basis, and MP2 in a quadruple-zeta one, in the DFT code, 2 runs (7 atoms): 340 to 488 s each on 8 vCPUs (AMD EPYC, Intel Xeon).", "CCSD(T) in a triple-zeta basis, and MP2 in a quadruple-zeta one, in the DFT code (2 atoms): 3 s on 4 vCPUs (AMD EPYC).", "PBE0-D3(BJ) single points of the two unrelaxed fragments, in the DFT code (7 atoms): 74 s on 4 vCPUs (AMD EPYC)."]}